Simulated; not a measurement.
{"formula": "ScMo2O6", "space_group": "P2_1", "property": "a calculation that gave no result", "of": {"calculation": "the spins' linear response", "settings": {"transition": "Néel", "functional": "r2SCAN"}}, "method": {"name": "the spins' linear response, for the crystal as relaxed in r²SCAN+U (U = 2.7 eV on Mo)", "program": "dft"}, "notes": ["The remaining notes are on the crystal's structure and ground state.", "The gap in r²SCAN+U may be too narrow, but a U on Mo or W can also open a gap in a crystal that is really a metal.", "r²SCAN+U can choose the wrong magnetic order, or give one to a crystal that really has none.", "With a U, an order of the d orbitals can distort a crystal far more than it really does."], "caution": "The crystal's structure or ground state is in some doubt; see the notes after the results.", "structure": {"cell": {"a": 5.673, "b": 4.685, "c": 7.884, "beta": 92.06}, "sites": [["Sc", "2a", 0.2471, 0, 0.4994], ["Mo", "2a", 0.0832, 0.512, 0.8347], ["Mo", "2a", 0.425, 0.5086, 0.1751], ["O", "2a", 0.0547, 0.6817, 0.6106], ["O", "2a", 0.1237, 0.3132, 0.0638], ["O", "2a", 0.2161, 0.7904, 0.2497], ["O", "2a", 0.2885, 0.201, 0.7392], ["O", "2a", 0.3945, 0.7162, 0.9367], ["O", "2a", 0.4472, 0.3162, 0.3897]], "relaxed_in": "r²SCAN+U (U = 2.7 eV on Mo)", "starting_structure": "a calculated one from the Open Quantum Materials Database"}, "ground_state": {"method": "r²SCAN+U", "program": "dft", "energy_above_hull_meV_per_atom": 33, "magnetic_order": "antiferromagnetic"}, "notes_on_the_results": {"notes": ["The calculation in r²SCAN gave no ordering temperature. The response leaves out the U with which the crystal was relaxed. In this calculation its electrons settled in a metallic state, which is probably not their lowest, so there are no values.", "The remaining notes are on the crystal's structure and ground state.", "The crystal's relaxation began in space group P2_1/c with 18 atoms in the primitive cell, and didn't keep that symmetry.", "A U works against bonds between atoms of Mo or W, and favours moments in their place: in our tests with r²SCAN, it removed the pairs of MoO₂'s measured structure, and took the real La₂Mo₂O₇ from 9 to 67 meV per atom above the hull. Here such atoms have moments and lie near enough to bond, so those moments, the structure and any gap may be false, and the crystal may seem more stable than it is."]}, "run_times": {"this_calculation": ["r²SCAN single point (36 atoms, 40 k-points, spin-polarised, light settings): 39 s on 16 vCPUs (AMD EPYC)."]}}